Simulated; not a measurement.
{"formula": "Pt2B", "space_group": "P6_3/mmc", "property": "electric field gradients and quadrupole couplings", "method": {"name": "r²SCAN", "program": "dft", "known_error": "In our tests on 74 crystals, 83 quadrupole couplings of various elements lay typically 10% from the measured ones, and within 25% four times in five, though small ones can be far off."}, "notes": ["The gradients are for atoms at rest. Vzz is the tensor's principal value of largest size. A coupling is the size of eQVzz/h, for the isotope's tabulated quadrupole moment Q (Stone, IAEA, INDC(NDS)-0833, 2021).", "Spin–orbit coupling is left out, which can move the gradients at and beside Pt. In our tests it moved some heavy elements' by next to nothing, and Bi's in Bi₂Se₃ by over half.", "The remaining notes are on the crystal's structure and ground state.", "A real form can lie above another if it is made at high pressure or temperature. DFT can also misrank two forms, as r²SCAN puts rutile above anatase, and hcp Co above bcc."], "caution": "The crystal's structure or ground state is in some doubt; see the notes after the results.", "structure": {"cell": {"a": 2.926, "c": 10.345}, "sites": [["Pt", "4f", "1/3", "2/3", 0.6162], ["B", "2c", "1/3", "2/3", 0.25]], "relaxed_in": "r²SCAN", "starting_structure": "a calculated one from the Materials Project"}, "values": {"sites": {"Pt": {"Vzz_1e21_V_per_m2": null}, "B": {"Vzz_1e21_V_per_m2": -0.26, "asymmetry": 0.0, "Vzz_axis": "along c", "isotope": "11B", "quadrupole_coupling_size_MHz": 0.256, "highest_NQR_line_MHz": 0.128}}}, "ground_state": {"method": "r²SCAN", "program": "dft", "energy_above_hull_meV_per_atom": 91, "magnetic_order": "none"}, "notes_on_the_results": {"notes": ["In 10²¹ V/m², Vzz comes out as −6.04 (asymmetry 0.00) at Pt. That isn't given as a value, since it's what is left of large parts that cancel, on which our codes have disagreed.", "By Löwdin's projections, B's p orbital along the axis of Vzz holds 0.92 electrons, and the two across it 0.80 each on average. These counts move charge from anions to cations, so they compare only between sites with like neighbours, and to about 0.03 electron. So small an imbalance says little about the gradient.", "The remaining notes are on the crystal's structure and ground state.", "The crystal lies 91 meV per atom above another structure of this formula, one built by analogy with a form of Pd₂B, in space group Pnnm."]}, "run_times": {"this_property": ["r²SCAN single point with electric field gradients, 2 runs (6 atoms): 9 s (2,904 k-points) and 17 s (6,272 k-points) on 4 vCPUs.", "r²SCAN single point (6 atoms, 1,445 k-points): 7 s on 4 vCPUs (AMD EPYC).", "Together these used 2.2 vCPU-minutes."]}}